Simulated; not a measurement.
{"material": "amorphous Ge₂₉Si₁₃Te₄₂Se₁₆", "nominal_atomic_percent": {"Ge": 29.0, "Se": 16.0, "Si": 13.0, "Te": 42.0}, "how_its_cells_were_made": "A learned potential (a NEP) cooled 6 melts of about 100 atoms (starting temperature 1200 K) at 0.7 K/ps, under 0.3 GPa, and another, PET-MAD, annealed them. VASP, in r²SCAN+rVV10 without spin, then relaxed each glass's atoms and volume at 0 K. The melts were cooled under a load, which was chosen to bring six trial glasses near their measured densities. So fast a quench leaves more disorder than a real glass has, and the composition may really crystallise or unmix.", "cell": "Number 1 of 6. One cell's values scatter about the glass's.", "atoms_in_the_cell": {"Ge": 29, "Se": 16, "Si": 13, "Te": 42}, "structure": {"method": "A learned potential's quench, last relaxed in r²SCAN+rVV10 by our DFT code.", "cubic_cell_side_angstrom": 14.599, "positions_angstrom": {"Ge": [[6.51, 9.42, 6.52], [8.66, 0.87, 13.4], [9.75, 6.69, 0.67], [8.36, 10.74, 9.55], [12.51, 1.04, 14.51], [3.79, 6.38, 6.82], [3.42, 10.23, 13.61], [4.64, 7.48, 9.94], [12.92, 7.48, 2.46], [11.72, 7.79, 10.12], [0.2, 11.41, 13.05], [13.29, 11.26, 3.86], [3.05, 12.73, 10.99], [5.26, 13.24, 3.94], [12.55, 6.32, 12.2], [13.2, 1.14, 9.9], [10.8, 12.37, 12.94], [5.18, 13.74, 7.98], [8.84, 4.44, 14.37], [6.23, 7.3, 14.2], [11.19, 1.87, 6.23], [13.78, 3.0, 11.49], [10.8, 8.46, 6.27], [8.61, 10.92, 13.25], [9.65, 6.21, 5.65], [6.33, 5.88, 6.84], [5.79, 4.28, 11.39], [6.61, 11.85, 11.54], [3.52, 5.44, 10.95]], "Se": [[6.71, 7.63, 8.64], [3.57, 2.36, 1.7], [7.39, 14.28, 7.23], [11.03, 0.18, 12.6], [9.89, 13.06, 3.95], [14.41, 1.66, 7.89], [12.17, 13.27, 6.68], [1.39, 2.93, 12.44], [0.61, 13.88, 12.49], [3.42, 9.36, 4.76], [0.33, 4.33, 1.3], [0.07, 10.79, 5.77], [5.02, 2.43, 5.93], [4.22, 8.89, 1.18], [3.38, 5.97, 3.0], [6.67, 0.5, 3.48]], "Si": [[12.12, 13.38, 4.38], [6.96, 1.27, 5.61], [4.94, 3.65, 0.37], [2.24, 4.03, 2.57], [1.17, 9.36, 4.38], [4.31, 10.34, 2.84], [14.3, 14.18, 6.97], [2.28, 5.81, 5.0], [10.13, 13.66, 1.73], [4.98, 2.75, 8.19], [11.77, 4.37, 8.51], [13.99, 13.5, 10.61], [1.23, 4.77, 13.81]], "Te": [[2.73, 8.29, 8.28], [0.75, 12.56, 8.66], [6.85, 4.66, 1.65], [0.38, 10.19, 2.1], [9.06, 10.41, 6.9], [8.79, 2.95, 5.45], [6.62, 11.01, 3.72], [12.01, 3.55, 13.31], [8.16, 8.84, 0.75], [3.62, 5.65, 14.1], [10.73, 5.78, 3.01], [1.47, 3.42, 4.88], [9.98, 6.01, 9.08], [0.15, 7.17, 5.11], [10.82, 2.07, 9.23], [0.71, 14.41, 4.68], [4.98, 11.52, 9.31], [3.33, 12.62, 2.3], [11.85, 8.0, 14.39], [12.1, 12.41, 0.76], [9.6, 9.08, 11.2], [8.01, 13.23, 0.41], [7.11, 3.52, 9.24], [3.02, 4.32, 8.41], [12.29, 4.4, 6.06], [10.42, 1.58, 1.65], [0.54, 6.94, 12.73], [7.63, 14.42, 10.99], [13.9, 4.98, 9.74], [11.35, 9.45, 3.74], [12.96, 1.0, 3.54], [4.0, 0.86, 9.54], [9.8, 13.03, 9.9], [3.67, 13.26, 5.97], [5.42, 9.03, 12.06], [12.69, 9.03, 8.01], [7.2, 7.47, 4.75], [4.71, 12.68, 13.29], [5.46, 2.17, 13.0], [7.75, 5.85, 12.32], [1.77, 10.34, 11.12], [12.63, 11.4, 11.24]]}}, "density": {"method": "The volume that VASP's r²SCAN+rVV10 gave after the learned potential's quench.", "known_error": "It was about 4% under the measured density in 32 chalcogenide glasses and films.", "g_per_cm3": 4.85}, "thermal_conductivity": {"method": "Calculated by the harmonic theory of Allen and Feldman, in r²SCAN+rVV10 without spin, by our plane-wave PAW DFT code. That relaxed the cell's atoms again at its volume, to 0.003 eV/Å, and found its force constants by perturbation theory, at 300 eV and Γ. They were interpolated to 4×4×4 wavevectors, with the long-ranged forces of the Born charges. A mode's diffusivity sums its couplings to the others by the heat flux, and we gave that sum's delta function a Gaussian's standard deviation of 0.37 meV, which is four spacings of the lower half of the modes. The modes have Bose–Einstein statistics, and the structure is frozen at every temperature. Anharmonicity, the long free paths of sound waves, any electrons' heat and a film's interfaces are left out.", "known_error": "It usually reads low, and it failed its check on changes. For about 35 chalcogenide glasses and films at room temperature, it gave a median of about 0.75 of the measured value, and 0.6 to 1.15 for eight in ten. Most bulk selenides read about 0.7, as did Ge₂Sb₂Te₅, the best-measured film, while one laboratory's films and two Te-rich glasses mostly read high. It followed the changes among bulk Ge–Ga–Se glasses, but among like tellurides it did worse than assuming none. Other temperatures are unchecked, and many such glasses soften or crystallise below 600 K.", "at_300_k_w_per_m_k": 0.142, "along_x_y_and_z_at_300_k_w_per_m_k": [0.131, 0.127, 0.168], "by_temperature_w_per_m_k": {"100 K": 0.131, "150 K": 0.137, "200 K": 0.14, "250 K": 0.141, "300 K": 0.142, "400 K": 0.143, "500 K": 0.143, "600 K": 0.143}}, "dielectric_response": {"method": "Perturbation theory in r²SCAN+rVV10 by our DFT code, on one shifted k-point, with the ions' part from the harmonic modes at Γ. One soft mode can dominate that part in a cell.", "known_error": "These weren't checked against measurements, and defect levels in a quenched cell's gap can inflate them. In 99 chalcogenide cells the electronic constant was a median 6% above that of a method in VASP, and the static one 9%. In this cell, the program warned that the k-points may be too few for this response.", "electronic_dielectric_constant": 11.4, "static_dielectric_constant": 18.8, "mean_born_charges_e": {"Ge": 1.97, "Se": -1.83, "Si": 2.26, "Te": -1.36}}, "run_times": ["r²SCAN+rVV10 relaxation, perturbation theory with a field and Allen–Feldman sums in our DFT code (100 atoms): 1,180 s on 16 vCPUs (AMD EPYC)."]}